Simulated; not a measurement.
{"formula": "ZrIn3", "space_group": "I4/mmm", "property": "vacancy", "of": {"defect": "Zr vacancy", "charge": 0}, "method": {"name": "r²SCAN supercell, relaxed in a fixed cell", "program": "dft", "known_error": "In 25 pure metals the vacancy's energy was 0.3 eV from the measured one on average and up to 1.1 eV off; no alloy or metallic compound was checked, and of magnetic compounds only two oxides, whose O vacancies were 0.3 and 0.9 eV too high."}, "notes": ["It is in a supercell of 48 atoms that repeats every 9.7 Å.", "In the compound the chemical potential of Zr is at most its element's, and wherever it is lower, the vacancy costs less by as much."], "caution": "Some of these results are doubtful; see the notes after them.", "values": {"formation_energy_with_its_atom_put_in_its_element_eV": 1.4, "the_same_with_no_atom_moved_eV": 1.64, "element_as": "ω-Zr (space group P6/mmm, lower in r²SCAN than its usual form)", "change_of_net_moment_muB": 0.0}, "structure": {"cell": {"a": 4.321, "c": 19.09}, "sites": [["Zr", "4e", 0, 0, 0.1191], ["In", "4c", 0, 0.5, 0], ["In", "4d", 0, 0.5, 0.25], ["In", "4e", 0, 0, 0.3764]], "relaxed_in": "r²SCAN", "starting_structure": "a calculated one from the Materials Project"}, "ground_state": {"method": "r²SCAN", "program": "dft", "energy_above_hull_meV_per_atom": 0, "magnetic_order": "none"}, "notes_on_the_results": {"notes": ["The energy with no atom moved is rough, since it adds the gain by relaxing as found on the relaxation's coarser k-points.", "Relaxing moves the nearest atoms: 12 In by between 0.15 Å inwards and 0.01 Å outwards.", "The final run's finer k-points raised the vacancy's energy by 0.10 eV, which is included. A learned potential (PET-OMat) gave DFT its first guess, and found no other low minimum by pushing the atoms around this vacancy."]}, "run_times": {"this_property": ["The learned potential PET-OMat, relaxations of a supercell with a vacancy (47 atoms, 1 defect position): 20 s on 16 vCPUs (AMD EPYC).", "r²SCAN relaxation in a fixed cell, 2 runs (18 k-points, 4 steps): 25 s (47 atoms) and 61 s (48 atoms) on 16 vCPUs.", "r²SCAN single point, 5 runs: from 15 s (47 atoms, 18 k-points) to 3.3 min (47 atoms, 140 k-points) on 16 vCPUs, summing to 6.8 min.", "r²SCAN single point (8 atoms, 108 k-points): 21 s on 4 vCPUs (Intel Xeon).", "Together these used 2.3 vCPU-hours.", "Its runs, timed or not, include those on the perfect crystal, but not any shared ones behind its element's energy."]}}